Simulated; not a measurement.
{"formula": "La4PdS7", "space_group": "C2/m", "property": "electronic permittivity and Born charges", "method": {"name": "HSE06 perturbation theory, with the ions held, on the structure from r²SCAN", "program": "dft", "known_error": "In our tests of HSE06 on 19 crystals without moments, the electronic permittivity was typically 2% from the measured one, and at worst 35% too low."}, "notes": ["HSE06, or a U, can also open a gap in a crystal that is really a metal, and an insulator's response then doesn't apply to it.", "The structure's stability wasn't tested in HSE06."], "caution": "Some of these results are doubtful; see the notes after them.", "structure": {"cell": {"a": 15.436, "b": 4.731, "c": 10.791, "beta": 130.63}, "sites": [["La", "4i", 0.2747, 0, 0.6708], ["La", "4i", 0.4131, 0, 0.2176], ["Pd", "2a", 0, 0, 0], ["S", "2b", 0, 0.5, 0], ["S", "4i", 0.0719, 0, 0.2707], ["S", "4i", 0.216, 0, 0.8625], ["S", "4i", 0.3632, 0, 0.4455]], "relaxed_in": "r²SCAN", "starting_structure": "a calculated one from the Open Quantum Materials Database"}, "values": {"electronic_permittivity": null, "refractive_index": null, "principal_refractive_indices": null, "birefringence": null, "reflectance_below_the_gap": null, "electronic_polarisability_Å3_per_formula_unit": null, "electronic_permittivity_tensor": null, "born_charges_e": null}, "ground_state": {"method": "r²SCAN", "program": "dft", "energy_above_hull_meV_per_atom": 88, "magnetic_order": "none"}, "notes_on_the_results": {"notes": ["The numbers that follow are only as calculated, and are too unsure to count as results. The response to a field didn't converge with the k-points of our usual mesh, and no finer one was run.", "Electronic permittivity ε∞, with the ions held: 7.78 along b, and from 5.81 to 7.95 in the plane of a and c, with a mean of 7.18. Well below the gap and above the vibrations, the mean gives a refractive index of 2.680, and the birefringence is 0.409.", "Born charges in e, as means over directions, with their range over an element's sites: La +4.29 to +4.30, Pd +1.61, S −2.85 to −2.42.", "The crystal has no gap in r²SCAN, and a separate run found one of 0.57 eV in HSE06.", "Where the gap without exact exchange is narrow or closed, as it is here, HSE06's electronic permittivity can be far off.", "The remaining notes are on the crystal's structure and ground state.", "The ground state's bands, in r²SCAN, touch or overlap only slightly, and that functional can close a real gap."]}, "run_times": {"this_property": ["HSE06 single point (12 atoms, 30 k-points): 33 s on 16 vCPUs (Intel Xeon).", "HSE06 DFPT permittivity and Born charges with their ground state (12 atoms, 30 k-points): 12 min on 32 vCPUs (Intel Xeon).", "Together these used 6.5 vCPU-hours."]}}